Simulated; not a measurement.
{"formula": "PdAu6In", "space_group": "Amm2", "property": "electric field gradients and quadrupole couplings", "method": {"name": "r²SCAN", "program": "our DFT code", "known_error": "These runs use's own PAW data, which differ from the ground state's."}, "notes": ["The gradients are for atoms at rest. Vzz is the tensor's principal value of largest size. A coupling is the size of eQVzz/h, for the isotope's tabulated quadrupole moment Q (Stone, IAEA, INDC(NDS)-0833, 2021). A site's number counts its element's sites in the structure's order.", "Spin–orbit coupling is left out, which can move the gradients at and beside Au and In. In our tests it moved some heavy elements' by next to nothing, and Bi's in Bi₂Se₃ by over half."], "caution": "Some of these results are doubtful; see the notes after them.", "values": {"sites": {"Pd": {"Vzz_1e21_V_per_m2": 4.16, "asymmetry": 0.02, "isotope": "105Pd", "quadrupole_coupling_size_MHz": 66.4, "highest_NQR_line_MHz": 19.9}, "Au1": {"Vzz_1e21_V_per_m2": 0.7, "asymmetry": 0.34, "Vzz_axis": "along a", "isotope": "197Au", "quadrupole_coupling_size_MHz": 9.24, "highest_NQR_line_MHz": 4.71}, "Au2": {"Vzz_1e21_V_per_m2": 5.65, "asymmetry": 0.24, "Vzz_axis": "along a", "isotope": "197Au", "quadrupole_coupling_size_MHz": 74.7, "highest_NQR_line_MHz": 37.7}, "Au3": {"Vzz_1e21_V_per_m2": 8.49, "asymmetry": 0.96, "Vzz_axis": "towards a neighbouring In", "isotope": "197Au", "quadrupole_coupling_size_MHz": 112, "highest_NQR_line_MHz": 64.2}, "Au4": {"Vzz_1e21_V_per_m2": 3.82, "asymmetry": 0.32, "Vzz_axis": "along a", "isotope": "197Au", "quadrupole_coupling_size_MHz": 50.5, "highest_NQR_line_MHz": 25.7}, "In": {"Vzz_1e21_V_per_m2": -3.92, "asymmetry": 0.24, "isotope": "115In", "quadrupole_coupling_size_MHz": 73.2, "highest_NQR_line_MHz": 12.1}}}, "structure": {"cell": {"a": 4.858, "b": 5.741, "c": 10.06}, "sites": [["Pd", "2a", 0, 0, 0], ["Au", "2b", 0.5, 0, 0.1619], ["Au", "2b", 0.5, 0, 0.6638], ["Au", "4d", 0, 0.25, 0.2494], ["Au", "4e", 0.5, 0.2468, 0.9139], ["In", "2a", 0, 0, 0.4984]], "relaxed_in": "r²SCAN", "starting_structure": "a calculated one from the Alexandria database"}, "ground_state": {"method": "r²SCAN", "program": "our DFT code", "energy_above_hull_meV_per_atom": 22, "magnetic_order": "none"}, "notes_on_the_results": {"notes": ["At Au1, a coarser mesh of k-points changes the gradient by 8%.", "By Löwdin's projections in our DFT code, Au2's d orbitals hold 9.74 electrons, and dxy + dx²−y² − (dxz + dyz)/2 − dz² is +0.01, with z along the axis of Vzz; Au3's d orbitals hold 9.74 electrons, and dxy + dx²−y² − (dxz + dyz)/2 − dz² is +0.04, with z along the axis of Vzz; Au4's d orbitals hold 9.74 electrons, and dxy + dx²−y² − (dxz + dyz)/2 − dz² is +0.01, with z along the axis of Vzz. These counts move charge from anions to cations, so they compare only between sites with like neighbours, and to about 0.03 electron. A positive imbalance makes Vzz more positive, but uneven p orbitals, which aren't counted, often outweigh it.", "The gradient at Pd is what is left of large parts that cancel. In our repeats of gradients over 0.3 × 10²¹ V/m² that passed our other checks, our DFT code's and VASP's sizes differed by over a quarter at 3 of 36 sites of Pd.", "The gradient at Au1, Au2, Au3 and Au4 is less sure than the known error says. Those of linear gold(I) were 11 to 38% too small, and those of square-planar gold(III) up to 1.9 mm/s off, most of all where the measured one is near zero.", "At Pd and In, a coarser mesh of k-points may change the gradient by up to a quarter, or by 0.04 × 10²¹ V/m² where it is small.", "Where the asymmetry is near 1, Vzz's sign and axis say little."]}, "run_times": {"this_property": ["Our DFT code, r²SCAN single point with electric field gradients (8 atoms, 2,880 k-points): 3.7 min on 4 vCPUs (Intel Xeon).", "Our DFT code, r²SCAN single point with electric field gradients on a coarser k-mesh as a check (8 atoms, 1,344 k-points): 2.6 min on 4 vCPUs (Intel Xeon).", "Our DFT code, r²SCAN single point (8 atoms, 640 k-points): 49 s on 4 vCPUs (AMD EPYC).", "Together these used 29 vCPU-minutes."]}}